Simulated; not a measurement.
{"title": "H₂O breaking the Si–N back bond of (*NH)₂(*O)Si(OH), with a second H₂O as the proton's relay, on amorphous Si₂N₂O with 1.7 NH₂, 3.4 OH and 3.4 NH per nm², at site 1", "sort": "cleavage of a back bond", "process": "chemical etching, by neutral molecules or atoms in a vacuum, with no ions, light or solvent", "equation": "(*NH)₂(*O)Si(OH) + H₂O(g) + H₂O(g) → (*NH)(*O)Si(OH)₂ + *NH₂ + H₂O(g)", "notation": "A star marks an atom that is bound to the rest of the solid, a dot a dangling bond, and (g) one molecule or atom in the gas.", "surface": "amorphous Si₂N₂O with 1.7 NH₂, 3.4 OH and 3.4 NH per nm². The values are those of this slab's site 1 alone, and a glass's other sites can differ widely, even with the same formula.", "molecules": ["H₂O, water"], "series": [{"series": "A molecule breaks one of a surface atom's bonds (the proton's relay: H₂O; the surface: amorphous Si₂N₂O with 1.7 NH₂, 3.4 OH and 3.4 NH per nm²; the site: 1; the bond: to *NH (a back bond); the atom's end groups: (OH); the atom's bonds to the solid: 3)", "what_changes": "the etchant", "here": "H₂O"}, {"series": "A molecule breaks one of a surface atom's bonds (the etchant: H₂O; the surface: amorphous Si₂N₂O with 1.7 NH₂, 3.4 OH and 3.4 NH per nm²; the site: 1; the bond: to *NH (a back bond); the atom's end groups: (OH); the atom's bonds to the solid: 3)", "what_changes": "the proton's relay", "here": "H₂O"}, {"series": "A molecule breaks one of a surface atom's bonds (the etchant: H₂O; the proton's relay: H₂O; the surface: amorphous Si₂N₂O with 1.7 NH₂, 3.4 OH and 3.4 NH per nm²; the site: 1; the atom's end groups: (OH); the atom's bonds to the solid: 3; the kind of bond: one to the solid)", "what_changes": "the bond", "here": "to *NH (a back bond)"}, {"series": "A molecule breaks one of a surface atom's bonds (the etchant: H₂O; the proton's relay: H₂O; the atom's end groups: (OH); the atom's bonds to the solid: 3; the kind of bond: one to the solid)", "what_changes": "the surface and its site, and where an atom has unlike bonds the one that breaks", "here": "amorphous Si₂N₂O with 1.7 NH₂, 3.4 OH and 3.4 NH per nm²; site 1; (*NH)₂(*O)Si(OH); bond to *NH (a back bond)"}, {"series": "A molecule breaks one of a surface atom's bonds (the etchant: H₂O; the proton's relay: H₂O; the surface: amorphous Si₂N₂O with 1.7 NH₂, 3.4 OH and 3.4 NH per nm²; the site: 1; the atom's end groups at first: (OH); the kind of bond: one to the solid; the earlier steps' gas: H₂O)", "what_changes": "the number of earlier steps on that atom, and where an atom has unlike bonds the one that breaks", "here": "0, (*NH)₂(*O)Si(OH), bond to *NH (a back bond)"}], "method": {"slab": "The slab was cut from a glass that learned NEP potentials quenched from the melt, and that r²SCAN+rVV10 relaxed to zero stress. Its lower part is held, and the cut bonds there are capped with H. The learned PET-MAD-S 1.6 annealed both the glass and the slab's top, and r²SCAN+rVV10 then chose among several forms. For this record DFT relaxed all but the 43 held atoms of the slab's 115 (Si₃₅N₃₈H₂₄O₁₈), in a periodic cell of 10.92 by 10.79 Å at 90° (1.18 nm²) that is 27.5 Å high. The cell's sides and the held atoms' places were set beforehand, with our DFT code, another plane-wave PAW code.", "dft": "Plane-wave PAW DFT in VASP 6.6.1, with a cutoff of 500 eV, the Γ point alone, Gaussian smearing of 0.01 eV and a dipole correction. Each gas is one molecule in a box, at the same cutoff. The PAW datasets are VASP's H_GW, N_GW_new, O_GW_new and Si, whose projectors are applied in real space on slabs. Structures were converged on r²SCAN+rVV10's own forces, to 0.03 eV/Å unless a doubt says otherwise, by our optimiser, in which a learned potential only chooses the next point. Each energy is then a single point from a fresh start, with its total moment held at a whole number. Where a closed shell on a slab had orbitals that polarise easily, or a narrow gap, a start with opposed moments was tried too, and a triplet if that won, if the gap was narrow or, in r²SCAN+rVV10, if one atom had filled and empty levels close together. A molecule with a small gap was tried at other total moments. Other methods began from r²SCAN+rVV10's moments, and on a slab kept an open shell's total. The lowest state is given, and that search can miss a lower one. The values in HSE06-D3(BJ), rev-vdW-DF2 and RPBE are such single points on r²SCAN+rVV10's structures, and not those methods' own minima or saddles. RPBE has no dispersion term, so can put a state that dispersion binds, as it does a large adsorbed molecule, far too high. Short launches in RPBE start each run, seed its spins, and print the charges of r²SCAN+rVV10's orbitals, which they then hold still. Their energies and forces, of which VASP can warn, aren't used. HSE06's exact exchange is on VASP's coarser grid (PRECFOCK = Fast), which by an estimate puts about 1% of such cases off by 0.02 to 0.05 eV, or over 10% of a small value.", "search": "Paths were searched with the potential PET-MAD (PET-MAD-S 1.6, learned from r²SCAN without spin), with D3(BJ) added. From 2 choices of reacting atoms it relaxed 179 poses with the bonds half made, tried to climb from 26 of them to saddles, and drove the bonds from 16 other starts, and found 34 paths, repeats included. 7 of the lowest paths were then tried in DFT. The record gives one that runs downhill from the gas if there is one, and otherwise the lowest, preferring those without side reactions. Each saddle has a negative curvature in DFT, and was followed down on both sides. A lower path, or another reaction altogether, may exist. Any barrier between the gas and the path's start wasn't searched for in DFT. Beside those counts, a second search from 40 new starts, with another learned potential, offered DFT two further paths. The lowest product was also sought by a second search, from new starts. Adsorbed forms were then sought again, by 236 relaxations on PET-MAD, this time also keeping those in which a proton passes to a base. DFT relaxed 1 of the new forms, which gave the adsorbed complex.", "zero_point_terms": "They are harmonic, from the vibrations of 15 atoms at and around the reacting bonds, with all the others held. DFT's are from central differences of 0.03 Å, which soften the turning of an X–H, so that a free H₂'s or HF's reads up to about 200i cm⁻¹. "}, "known_errors": ["Where 17 saddles from the same search were set against experiments, mostly for small molecules on silicon and metals, r²SCAN+rVV10's energy from the gas was off by 0.38 eV on average (70% of their mean size), and too low in 16. Against seven measured activation energies of eliminations from silanes, halodisilanes and germanes in the gas, r²SCAN+rVV10 with zero-point terms was off by 0.18 eV on average (8%), and missed our mark on the changes between like reactions (0.28 eV off, or about 100% of their mean size). On those molecules ωB97M-V (7%) and CCSD(T) (5%) met our marks. The highest step of one atom's removal didn't predict the measured activation energies of eight whole etches of Si and SiO₂, and missed our mark. Three of those, all by halogens or their atoms, had a stage for which no path to a stable product was found, and the other five were off by 0.8 eV on average (about 80%). These checks, and any counts of repeated searches, are from calculations in our DFT code, another code. The quickest 26 of 28 steps that were searched afresh in both codes had the same sort of outcome, though in one a search found only a part of the path. Their r²SCAN+rVV10 barriers and other energies differed by a mean 0.018 eV (under 2%), and by at most 0.05 eV but for two reaction energies (0.13 and 0.28 eV), whose searches probably found different products. The other 2 weren't compared.", "In a random 44 steps with a whole barrier, a harder search from another seed moved that by a mean 0.04 eV (3%), and lowered no highest saddle by over 0.05 eV, but in two it found only a barrier 0.3 or 0.5 eV (5 or 48%) higher. Of eight with a partial or stray path, it lowered one by 1.05 eV (75% of those barriers' mean). Of 11 with no barrier, it gave a saddle in one. ", "Energies are electronic ones, extrapolated to no smearing, with no zero-point, thermal or entropy terms and no spin–orbit coupling. They hold for this slab and coverage, and the slab's size wasn't varied for this case.", "A lower adsorbed form may still lie nearby. "], "doubts": ["This is one patch of 1.2 nm² of one glass, whose sites differ from each other and from other patches'. Its top has tetrahedra that share an edge, which may be unusually reactive."], "reacting_bonds": {"mechanism_searched": "The reacting Si atom gains OH, and the N atom from which it parts gains H. The proton goes by way of a second H₂O, which takes it and gives up one of its own.", "site_and_mechanism": "by a relay", "bonds_to_form": ["Si82–O116", "O119–H117", "N81–H120"], "bonds_to_break": ["O116–H117", "O119–H120", "Si82–N81"]}, "outcome": "Two saddles were found on the path.", "values": [{"quantity": "barrier", "definition": "The energy of saddle 1 less that of the adsorbed complex. It's the path's largest rise from a minimum to a later saddle. The path itself starts 0.35 eV above the latter, and no barrier between those two was calculated.", "eV": {"r²SCAN+rVV10": 1.37, "HSE06-D3(BJ)": 1.5, "rev-vdW-DF2": 1.35, "RPBE": 1.78}, "agreement": "The slab's 3 methods with dispersion span 0.15 eV, or 11% of r²SCAN+rVV10's value.", "zero_point_term_to_add_eV": {"r²SCAN+rVV10": -0.08}}, {"quantity": "saddle's energy from the gas", "definition": "The energy of saddle 1 less that of the reactants apart. It's negative where the saddle lies below the gas's level.", "eV": {"r²SCAN+rVV10": -0.12, "HSE06-D3(BJ)": 0.1, "rev-vdW-DF2": -0.05, "RPBE": 1.13}, "agreement": "The slab's 3 methods with dispersion disagree on the sign, and span 0.22 eV, or 183% of r²SCAN+rVV10's value. RPBE, without dispersion, has the opposite sign to r²SCAN+rVV10.", "zero_point_term_to_add_eV": {"r²SCAN+rVV10": 0.14}}, {"quantity": "reverse barrier", "definition": "The energy of saddle 1 less that of the path's end. It's the largest such rise on the way back from the path's end.", "eV": {"r²SCAN+rVV10": 1.5, "HSE06-D3(BJ)": 1.52, "rev-vdW-DF2": 1.31, "RPBE": 1.45}, "agreement": "The slab's 3 methods with dispersion span 0.21 eV, or 14% of r²SCAN+rVV10's value.", "zero_point_term_to_add_eV": {"r²SCAN+rVV10": -0.08}}, {"quantity": "adsorption energy", "definition": "The energy of the adsorbed complex less that of the reactants apart. It's negative where the gas binds, before it reacts. Only places near the reacting sites were searched.", "eV": {"r²SCAN+rVV10": -1.48, "HSE06-D3(BJ)": -1.41, "rev-vdW-DF2": -1.39, "RPBE": -0.65}, "agreement": "The slab's 3 methods with dispersion agree on the sign, and span 0.09 eV, or 6% of r²SCAN+rVV10's value. RPBE, without dispersion, has the same sign as r²SCAN+rVV10.", "zero_point_term_to_add_eV": {"r²SCAN+rVV10": 0.22}}, {"quantity": "reaction energy", "definition": "The energy of the products apart less that of the reactants apart. It's negative where the step releases energy. The surface after was relaxed from this path's end, and may not be in its lowest form.", "eV": {"r²SCAN+rVV10": -0.96, "HSE06-D3(BJ)": -0.8, "rev-vdW-DF2": -0.75, "RPBE": -0.11}, "agreement": "The slab's 3 methods with dispersion agree on the sign, and span 0.21 eV, or 22% of r²SCAN+rVV10's value. RPBE, without dispersion, has the same sign as r²SCAN+rVV10.", "zero_point_term_to_add_eV": {"r²SCAN+rVV10": 0.13}}, {"quantity": "reaction energy to the lowest product found", "definition": "The same equation's energy, to the lowest product of a separate search over sites and conformers, which a learned potential proposed and DFT relaxed. No path to that product was calculated. This case's series take this value. Its route or site: by a relay. In it N81 is bonded to H120, H101 and Si63; Si82 is bonded to O116, O111, O69 and N85; O116 is bonded to H118 and Si82; H120 is bonded to N81.", "eV": {"r²SCAN+rVV10": -1.04, "HSE06-D3(BJ)": -0.89, "rev-vdW-DF2": -0.85, "RPBE": -0.27}, "agreement": "The slab's 3 methods with dispersion agree on the sign, and span 0.19 eV, or 18% of r²SCAN+rVV10's value. RPBE, without dispersion, has the same sign as r²SCAN+rVV10."}, {"quantity": "reaction energy before anything leaves", "definition": "The energy of the path's end less that of the reactants apart.", "eV": {"r²SCAN+rVV10": -1.61, "HSE06-D3(BJ)": -1.42, "rev-vdW-DF2": -1.36, "RPBE": -0.32}, "agreement": "The slab's 3 methods with dispersion agree on the sign, and span 0.25 eV, or 16% of r²SCAN+rVV10's value. RPBE, without dispersion, has the same sign as r²SCAN+rVV10.", "zero_point_term_to_add_eV": {"r²SCAN+rVV10": 0.22}}, {"quantity": "desorption energy of what leaves", "definition": "The energy of the products apart less that of the path's end. It includes the surface's relaxation afterwards, and no barrier to it was searched for.", "eV": {"r²SCAN+rVV10": 0.66, "HSE06-D3(BJ)": 0.63, "rev-vdW-DF2": 0.61, "RPBE": 0.22}, "agreement": "The slab's 3 methods with dispersion agree on the sign, and span 0.05 eV, or 8% of r²SCAN+rVV10's value. RPBE, without dispersion, has the same sign as r²SCAN+rVV10.", "zero_point_term_to_add_eV": {"r²SCAN+rVV10": -0.09}}], "rate_constants": {"about": "log₁₀ of rates in s⁻¹ over one saddle at one site, by harmonic transition-state theory. Each takes its method's energies, and r²SCAN+rVV10's quantum vibrations of the atoms that the zero-point terms cover, with those under 50 cm⁻¹ raised to that. The spread is that of the methods with dispersion. It isn't the whole error, since tunnelling, other paths, anharmonic motion and the other atoms' entropy are left out. None is given where a barrier is too low for the theory, or from a molecule that the method binds by under 3kT. They haven't been checked against measurements, and aren't rates of growth or etching.", "tables": [{"of": "From the adsorbed complex over saddle 1. The molecule can desorb instead, so this doesn't rank gases by how readily they react.", "rates": [{"celsius": 25, "log10_per_second": {"r²SCAN+rVV10": -10.1, "HSE06-D3(BJ)": -12.4, "rev-vdW-DF2": -9.7, "RPBE": -17.1}, "spread_in_decades": 2.7}, {"celsius": 250, "log10_per_second": {"r²SCAN+rVV10": -1.1, "HSE06-D3(BJ)": -2.5, "rev-vdW-DF2": -1.0, "RPBE": -5.2}, "spread_in_decades": 1.5}, {"celsius": 600, "log10_per_second": {"r²SCAN+rVV10": 3.5, "HSE06-D3(BJ)": 2.7, "rev-vdW-DF2": 3.6, "RPBE": 1.1}, "spread_in_decades": 0.9}]}, {"of": "Backwards from the path's end over saddle 1. The molecule can desorb instead, so this doesn't rank gases by how readily they react.", "rates": [{"celsius": 25, "log10_per_second": {"r²SCAN+rVV10": -12.2, "HSE06-D3(BJ)": -12.6, "rev-vdW-DF2": -9.1, "RPBE": -11.5}, "spread_in_decades": 3.5}, {"celsius": 250, "log10_per_second": {"r²SCAN+rVV10": -2.4, "HSE06-D3(BJ)": -2.6, "rev-vdW-DF2": -0.6, "RPBE": null}, "spread_in_decades": 2.0}, {"celsius": 600, "log10_per_second": {"r²SCAN+rVV10": 2.8, "HSE06-D3(BJ)": 2.6, "rev-vdW-DF2": 3.8, "RPBE": null}, "spread_in_decades": 1.2}]}]}, "states": {"about": "All of these are r²SCAN+rVV10's, unless a key names another method. An atom's number is its place in the cell, and a bonded neighbour is any atom within about 1.3 times the sum of the covalent radii, which at a saddle can be a mere contact. Energies count from the surface before the step, with any arriving gas far away. An imaginary wavenumber is from DFT's curvature along a direction that the optimiser's model gave, so its size is roughly a lower limit. Stiff vibrations are the harmonic ones above 1300 cm⁻¹, of the atoms around the reacting bonds alone. A slab's gap and edges are those of the whole thin slab at its k-points, surface states and underside included, so they aren't the material's own. Where a molecule has no bound empty level, its LUMO is a state of its box. The dipole is the whole cell's, and is positive where its positive end is on top. Bader's charges are from VASP's smooth valence density, in basins that critic2 found, and in tests lay up to 0.23 e from those of our DFT code (about 6% of Si's, and 10% of H's). ", "in_order": [{"state": "the surface before the step", "is": "a minimum", "lengths_Å": {"Si82–N81": 1.73}, "stiff_vibrations_per_cm": [3525, 3576, 3582], "bonded_neighbours_Å": {"N81": "H101 1.01, Si63 1.72, Si82 1.73", "Si82": "O111 1.62, O69 1.66, N85 1.70, N81 1.73"}, "bader_charges_e": {"N81": -2.03, "Si82": 3.17}, "gap_eV": {"r²SCAN+rVV10": 4.44, "HSE06-D3(BJ)": 5.19}, "band_edges_from_the_vacuum_eV": {"r²SCAN+rVV10": {"highest_filled": -5.58, "lowest_empty": -1.15}, "HSE06-D3(BJ)": {"highest_filled": -6.25, "lowest_empty": -1.06}}, "dipole_e_Å": -0.11, "angles_deg": {"Si82–N81–Si63": 121}}, {"state": "the first arriving gas", "is": "a molecule of H₂O", "lengths_Å": {"O116–H117": 0.96}, "stiff_vibrations_per_cm": [1629, 3778, 3882], "bonded_neighbours_Å": {"O116": "H117 0.96, H118 0.96", "H117": "O116 0.96"}, "bader_charges_e": {"O116": -1.25, "H117": 0.62}, "homo_lumo_gap_eV": {"r²SCAN+rVV10": 7.19, "HSE06-D3(BJ)": 7.95}}, {"state": "the second arriving gas", "is": "a molecule of H₂O", "lengths_Å": {"O119–H120": 0.96}, "stiff_vibrations_per_cm": [1629, 3778, 3882], "bonded_neighbours_Å": {"O119": "H120 0.96, H121 0.96", "H120": "O119 0.96"}, "bader_charges_e": {"O119": -1.25, "H120": 0.62}, "homo_lumo_gap_eV": {"r²SCAN+rVV10": 7.19, "HSE06-D3(BJ)": 7.95}}, {"state": "the adsorbed complex", "is": "a minimum off the path, the lowest that was found with the gas whole, which may lie at another site", "energy_eV": -1.48, "lengths_Å": {"O119–H117": 3.51, "O116–H117": 0.98, "O119–H120": 0.97, "O119–H110": 1.63, "H117–O109": 1.76}, "bonded_neighbours_Å": {"O109": "H110 1.00, Si80 1.62", "H110": "O109 1.00", "O116": "H118 0.96, H117 0.98", "H117": "O116 0.98", "O119": "H120 0.97, H121 0.99", "H120": "O119 0.97"}, "bader_charges_e": {"O109": -1.52, "H110": 0.71, "O116": -1.29, "H117": 0.68, "O119": -1.32, "H120": 0.67, "sum over the atoms from the gas": 0.02}, "gap_eV": {"r²SCAN+rVV10": 4.4, "HSE06-D3(BJ)": 5.1}, "dipole_e_Å": 0.04}, {"state": "the path's start", "is": "a minimum", "energy_eV": -1.13, "lengths_Å": {"Si82–O116": 3.45, "O119–H117": 1.98, "N81–H120": 2.04, "O116–H117": 0.97, "O119–H120": 0.98, "Si82–N81": 1.74}}, {"state": "saddle 1", "is": "a saddle", "energy_eV": -0.12, "lengths_Å": {"Si82–O116": 1.94, "O119–H117": 1.23, "N81–H120": 1.26, "O116–H117": 1.18, "O119–H120": 1.28, "Si82–N81": 1.85}, "angles_deg": {"H117–O116–Si82": 108, "N81–Si82–O116": 88, "O116–H117–O119": 159, "H120–O119–H117": 82, "O119–H120–N81": 167, "Si82–N81–H120": 100}, "imaginary_wavenumber_per_cm": 1109, "bonded_neighbours_Å": {"N81": "H101 1.02, H120 1.26, Si63 1.78, Si82 1.85", "Si82": "O111 1.64, O69 1.77, O116 1.94, N85 1.73, N81 1.85", "O116": "H118 0.96, H117 1.18, Si82 1.94", "H117": "O116 1.18, O119 1.23", "O119": "H121 0.98, H117 1.23", "H120": "N81 1.26"}, "bader_charges_e": {"N81": -1.89, "Si82": 3.17, "O116": -1.38, "H117": 0.65, "O119": -1.31, "H120": 0.55}, "gap_eV": {"r²SCAN+rVV10": 4.46, "HSE06-D3(BJ)": 5.25}, "dipole_e_Å": -0.17}, {"state": "intermediate 1", "is": "a minimum", "energy_eV": -0.57, "lengths_Å": {"Si82–O116": 1.77, "O119–H117": 0.98, "N81–H120": 1.03, "O116–H117": 1.77, "O119–H120": 2.43, "Si82–N81": 1.93}}, {"state": "saddle 2", "is": "a saddle", "energy_eV": -0.51, "lengths_Å": {"Si82–O116": 1.74, "O119–H117": 0.98, "N81–H120": 1.03, "O116–H117": 1.82, "O119–H120": 2.18, "Si82–N81": 2.04}, "angles_deg": {"H117–O116–Si82": 115, "N81–Si82–O116": 78, "O116–H117–O119": 156, "H120–O119–H117": 66, "O119–H120–N81": 162, "Si82–N81–H120": 99}, "bonded_neighbours_Å": {"N81": "H101 1.02, H120 1.03, Si63 1.78, Si82 2.04", "Si82": "O111 1.67, O116 1.74, O69 1.76, N85 1.72, N81 2.04", "O116": "H118 0.96, Si82 1.74", "H117": "O119 0.98", "O119": "H121 0.98, H117 0.98", "H120": "N81 1.03"}, "bader_charges_e": {"N81": -1.75, "Si82": 3.17, "O116": -1.44, "H117": 0.69, "O119": -1.36, "H120": 0.49}, "gap_eV": {"r²SCAN+rVV10": 4.46, "HSE06-D3(BJ)": 5.26}, "dipole_e_Å": -0.29}, {"state": "the path's end", "is": "a minimum", "energy_eV": -1.61, "lengths_Å": {"Si82–O116": 1.63, "O119–H117": 0.96, "N81–H120": 1.01, "O116–H117": 5.8, "O119–H120": 3.28, "Si82–N81": 3.12}, "bonded_neighbours_Å": {"N81": "H101 1.00, H120 1.01, Si63 1.69", "Si82": "O116 1.63, O111 1.63, O69 1.65, N85 1.71", "O116": "H118 0.97, Si82 1.63", "H117": "O119 0.96", "O119": "H117 0.96, H121 0.99", "H120": "N81 1.01"}, "bader_charges_e": {"N81": -1.67, "Si82": 3.2, "O116": -1.5, "H117": 0.64, "O119": -1.32, "H120": 0.45}, "gap_eV": {"r²SCAN+rVV10": 4.43, "HSE06-D3(BJ)": 5.11}, "dipole_e_Å": 0.02}, {"state": "the surface after the step", "is": "a minimum", "lengths_Å": {"Si82–O116": 1.63, "N81–H120": 1.01, "Si82–N81": 3.31}, "stiff_vibrations_per_cm": [1537, 3463, 3513, 3541, 3690, 3734], "bonded_neighbours_Å": {"N81": "H101 1.00, H120 1.01, Si63 1.70", "Si82": "O116 1.63, O111 1.63, O69 1.65, N85 1.70", "O116": "H118 0.97, Si82 1.63", "H120": "N81 1.01"}, "bader_charges_e": {"N81": -1.72, "Si82": 3.2, "O116": -1.48, "H120": 0.47}, "gap_eV": {"r²SCAN+rVV10": 4.49, "HSE06-D3(BJ)": 5.28}, "band_edges_from_the_vacuum_eV": {"r²SCAN+rVV10": {"highest_filled": -5.68, "lowest_empty": -1.2}, "HSE06-D3(BJ)": {"highest_filled": -6.35, "lowest_empty": -1.07}}, "dipole_e_Å": -0.17}, {"state": "the leaving gas", "is": "a molecule of H₂O", "lengths_Å": {"O119–H117": 0.96}, "stiff_vibrations_per_cm": [1634, 3782, 3885], "bonded_neighbours_Å": {"H117": "O119 0.96", "O119": "H121 0.96, H117 0.96"}, "bader_charges_e": {"H117": 0.62, "O119": -1.23}, "homo_lumo_gap_eV": {"r²SCAN+rVV10": 7.2, "HSE06-D3(BJ)": 7.95}}]}, "structures": {"about": "Positions in Å of the reacting groups and the atoms that hold them, with the vacuum along +z. The minima and saddles are r²SCAN+rVV10's. The slab is periodic in its plane, so two bonded atoms may be printed a cell apart.", "the path's start": "Si63 -0.19 5.08 13.72; O69 3.16 4.81 14.06; N81 0.61 4.58 15.17; Si82 2.27 5.02 15.43; N85 2.36 6.68 15.75; H101 0.37 3.66 15.51; O111 2.85 4.15 16.67; O116 2.18 6.30 18.64; H117 1.22 6.24 18.51; H118 2.50 5.41 18.45; O119 -0.41 6.34 17.40; H120 -0.11 5.72 16.70; H121 -0.21 7.21 17.01", "saddle 1": "Si63 -0.17 5.06 13.69; O69 2.99 4.71 14.24; N81 0.46 4.64 15.29; Si82 2.21 4.95 15.82; N85 2.44 6.66 15.75; H101 0.16 3.72 15.60; O111 2.98 3.75 16.63; O116 1.54 5.30 17.61; H117 0.49 5.81 17.51; H118 1.58 4.50 18.15; O119 -0.53 6.24 16.98; H120 -0.14 5.46 16.04; H121 -0.32 7.16 16.69", "saddle 2": "Si63 -0.17 5.07 13.64; O69 2.95 4.68 14.26; N81 0.50 4.60 15.22; Si82 2.38 4.98 15.90; N85 2.38 6.70 15.80; H101 0.28 3.63 15.45; O111 3.76 4.37 16.64; O116 1.51 4.75 17.39; H117 0.22 5.98 17.71; H118 2.13 4.41 18.05; O119 -0.55 6.55 17.50; H120 -0.04 5.14 15.91; H121 -0.20 7.33 17.03", "the path's end": "Si63 -0.24 5.03 13.70; O69 3.32 4.87 14.12; N81 0.32 4.49 15.21; Si82 3.31 5.22 15.73; N85 2.36 6.64 15.86; H101 0.00 3.65 15.64; O111 4.85 5.47 16.19; O116 2.73 4.12 16.77; H117 -1.40 7.94 18.14; H118 3.14 3.25 16.68; O119 -1.42 7.52 17.28; H120 0.46 5.22 15.90; H121 -0.63 7.87 16.79"}, "run_times": ["search for the lowest product with the learned potential PET-MAD and D3(BJ), 2 runs (118 to 121 atoms): 735 to 956 s each on 16 vCPUs (AMD EPYC).", "search for the step's paths with the learned potential PET-MAD and D3(BJ) (121 atoms): 5,203 s on 16 vCPUs (AMD EPYC).", "starts for a second search with the learned potential PET-MAD and D3(BJ) (121 atoms): 394 s on 8 vCPUs (AMD EPYC).", "searches for saddles and their ends with a learned potential, and not DFT (121 atoms): 168 s on one shared H100.", "single points on a second search's paths with the learned potential PET-MAD and D3(BJ) (121 atoms): 295 s on 4 vCPUs (AMD EPYC).", "r²SCAN+rVV10 relaxation in VASP, with the learned potential PET-MAD choosing the steps, 15 runs (115 to 121 atoms): 187 to 622 s each on 32 vCPUs (AMD EPYC, Intel Xeon).", "r²SCAN+rVV10 single point in VASP, after a rough start in RPBE, 19 runs (115 to 121 atoms): 148 to 352 s each on 32 vCPUs (AMD EPYC, Intel Xeon).", "r²SCAN+rVV10 relaxation of a molecule in VASP, with the learned potential PET-MAD choosing the steps, 2 runs (3 atoms): 79 to 80 s each on 8 vCPUs (AMD EPYC).", "r²SCAN+rVV10 single point of a molecule in VASP, after a rough start in RPBE, 2 runs (3 atoms): 70 to 91 s each on 8 vCPUs (AMD EPYC).", "r²SCAN+rVV10 search for saddles and their ends in VASP, with the learned potential PET-MAD choosing the steps (121 atoms): 7,756 s on 32 vCPUs (Intel Xeon).", "first guesses at the step's saddles with the learned potential PET-MAD and D3(BJ) (118 atoms): 314 s on 16 vCPUs (AMD EPYC).", "relaxations with a learned potential, and not DFT (118 atoms): 21 s on one shared H100.", "checks of the proposed structures with the learned potential PET-MAD and D3(BJ) (118 atoms): 32 s on 8 vCPUs (Intel Xeon).", "rev-vdW-DF2 single point in VASP, after a rough start in RPBE, 8 runs (115 to 121 atoms): 155 to 327 s each on 16 vCPUs (AMD EPYC, Intel Xeon).", "RPBE single point in VASP, after a rough start in RPBE, 8 runs (115 to 121 atoms): 132 to 215 s each on 16 vCPUs (AMD EPYC, Intel Xeon).", "HSE06-D3(BJ) single point in VASP, after a rough start in RPBE, 8 runs (115 to 121 atoms): 213 to 331 s each on 32 vCPUs (AMD EPYC, Intel Xeon).", "rev-vdW-DF2 single point of a molecule in VASP, after a rough start in RPBE, 2 runs (3 atoms): 23 to 38 s each on 8 vCPUs (AMD EPYC, Intel Xeon).", "RPBE single point of a molecule in VASP, after a rough start in RPBE, 2 runs (3 atoms): 14 to 19 s each on 8 vCPUs (AMD EPYC, Intel Xeon).", "HSE06-D3(BJ) single point of a molecule in VASP, after a rough start in RPBE, 2 runs (3 atoms): 24 to 25 s each on 8 vCPUs (AMD EPYC, Intel Xeon).", "r²SCAN+rVV10 force constants by finite differences in VASP, 7 runs (115 to 121 atoms): 2,634 to 8,049 s each on 32 vCPUs (AMD EPYC, Intel Xeon).", "r²SCAN+rVV10 force constants by finite differences in VASP, 2 runs (3 atoms): 308 to 425 s each on 8 vCPUs (AMD EPYC, Intel Xeon).", "search for adsorbed complexes with the learned potential PET-MAD and D3(BJ), 2 runs (121 atoms): 837 to 863 s each on 16 vCPUs (Intel Xeon)."]}